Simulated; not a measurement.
{"formula": "CaTaF7", "space_group": "P2_1/m", "property": "elastic stiffness", "method": {"name": "r²SCAN, from the stresses under strains of about 1% with the atoms relaxed, at 0 K", "program": "dft", "known_error": "In our tests of r²SCAN on semiconductors and insulators without moments, the bulk modulus was typically 6% from the measured one (167 crystals), and the shear modulus 4%, mostly too high (57)."}, "notes": ["The constants are the independent ones, in Voigt's notation, with x along a and y in the plane of a and b.", "The first three moduli are a polycrystal's, as Hill's means of Reuss's and Voigt's bounds, and they give the sound speeds and the Debye temperature. The hydrostatic bulk modulus is a single crystal's, in the limit of zero pressure. The minimum conductivity is Cahill's estimate of what vibrations alone would carry in the same solid fully disordered, at high temperature, and isn't the crystal's.", "An elastically stable crystal can still have unstable vibrations.", "The values leave out spin–orbit coupling.", "The remaining notes are on the crystal's structure and ground state.", "The gap of a halide in r²SCAN is typically 25 to 35% too narrow, by our tests."], "caution": "The crystal's structure or ground state is in some doubt; see the notes after the results.", "structure": {"cell": {"a": 4.758, "b": 7.04, "c": 6.505, "beta": 94.57}, "sites": [["Ca", "2e", 0.028, 0.25, 0.3208], ["Ta", "2e", 0.4762, 0.25, 0.7805], ["F", "2e", 0.1734, 0.25, 0.9576], ["F", "2e", 0.6041, 0.25, 0.4982], ["F", "2e", 0.6684, 0.25, 0.0602], ["F", "4f", 0.1942, 0.0753, 0.6316], ["F", "4f", 0.3125, 0.5184, 0.2159]], "relaxed_in": "r²SCAN", "starting_structure": "a guess, made by putting other elements into another crystal's structure, and relaxing or resizing it with learned potentials"}, "values": {"bulk_modulus_GPa": 65.2, "shear_modulus_GPa": 26.9, "young_modulus_GPa": 70.8, "poisson_ratio": 0.32, "elastically_stable": true, "elastic_constants_GPa": {"C11": 111, "C12": 41.8, "C13": 38.3, "C22": 87.9, "C23": 59.5, "C33": 113, "C44": 43.6, "C55": 39.5, "C66": 13.1, "C15": -9.5, "C25": 3.5, "C35": 22.3, "C46": 1.7}, "density_g_per_cm3": 5.41, "hydrostatic_bulk_modulus_GPa": 64.7, "bulk_modulus_bounds_GPa": [64.7, 65.7], "shear_modulus_bounds_GPa": [23.0, 30.7], "universal_anisotropy_index": 1.7, "bulk_over_shear_modulus": 2.43, "young_moduli_along_x_y_z_GPa": [84.5, 51.1, 59.4], "linear_compressibilities_along_x_y_z_per_TPa": [5.05, 6.17, 4.25], "longitudinal_sound_speed_km_per_s": 4.32, "transverse_sound_speed_km_per_s": 2.23, "mean_sound_speed_km_per_s": 2.49, "debye_temperature_K": 324, "minimum_lattice_thermal_conductivity_W_per_m_K": 0.93}, "ground_state": {"method": "r²SCAN", "program": "dft", "energy_above_hull_meV_per_atom": 14, "magnetic_order": "none"}, "notes_on_the_results": {"notes": ["The remaining notes are on the crystal's structure and ground state.", "The crystal lies 14 meV per atom above another structure of this formula, one from the Materials Project in space group P2_1/c."]}, "run_times": {"this_property": ["r²SCAN relaxation in a fixed cell for the elastic constants, 9 runs (18 atoms, 90 k-points): from 8 s (3 steps) to 22 s (5 steps) on 16 vCPUs (AMD EPYC), summing to 2.2 min."]}}